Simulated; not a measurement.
{"formula": "HgC4N2H4Cl2", "space_group": "C2/m", "property": "band gap under pressure", "method": {"name": "r²SCAN+rVV10, from cells of slightly less and more volume with the shape and atoms relaxed, at 0 K", "program": "dft", "known_error": "In our tests of r²SCAN on nine mostly stiff crystals without moments, the gap's dE/d ln V was on average 1.0 eV from the measured one and its dE/dP 7 meV per GPa, though a soft crystal's error per GPa can be many times that."}, "notes": ["Its molecules, chains or layers are only weakly bound to one another, so the modulus, and any slope per GPa, is rough.", "The slopes leave out spin–orbit coupling, which can change them.", "The remaining notes are on the crystal's structure and ground state.", "The gap in r²SCAN+rVV10 is typically 20 to 30% too narrow, by our tests."], "caution": "The crystal's structure or ground state is in some doubt; see the notes after the results.", "values": {"gap_slope_with_pressure_meV_per_GPa": -132, "gap_slope_with_log_volume_eV": 2.73, "least_direct_gap_slope_with_log_volume_eV": 2.0, "hydrostatic_bulk_modulus_GPa": 20.7}, "structure": {"cell": {"a": 11.702, "b": 7.568, "c": 3.786, "beta": 94.99}, "sites": [["Hg", "2a", 0, 0, 0], ["C", "8j", 0.0904, 0.4083, 0.9047], ["N", "4g", 0, 0.3185, 0], ["H", "8j", 0.1629, 0.3335, 0.8249], ["Cl", "4i", 0.1631, 0, 0.5436]], "relaxed_in": "r²SCAN+rVV10", "starting_structure": "a measured one from the Crystallography Open Database"}, "ground_state": {"method": "r²SCAN+rVV10", "program": "dft", "energy_above_hull_meV_per_atom": 259, "band_gap_eV": 2.42, "band_gap_with_spin_orbit_eV": 2.38, "magnetic_order": "none"}, "notes_on_the_results": {"notes": ["With 2% less and more volume (steps of 0.02 in ln V), and the shape and atoms relaxed, the pressure changes by +0.45 and −0.38 GPa, which is a bulk modulus of 20.7 GPa. Each 1% of volume changes a by 0.42%, b by 0.25% and c by 0.30%, and the angles too.", "The r²SCAN+rVV10 gap changes by −55 meV when squeezed and by +55 meV when stretched, so dE/d ln V is 2.73 eV and dE/dP is −132.2 meV per GPa.", "The least direct gap changes by −44 meV when squeezed and by +36 meV when stretched, so its dE/d ln V is 2.00 eV and its dE/dP is −96.7 meV per GPa.", "The remaining notes are on the crystal's structure and ground state.", "Its volume ends 6% smaller than in the measured structure from which it began. The calculation leaves out thermal and zero-point expansion.", "Learned potentials relaxed some other structures of this formula and put them higher, and DFT didn't calculate them, so one may still be lower."]}, "run_times": {"this_property": ["r²SCAN+rVV10 relaxation in a fixed cell, 7 runs (13 atoms, 240 k-points): from 8 s (1 step) to 22 s (7 steps) on 16 vCPUs (AMD EPYC), summing to 1.8 min.", "r²SCAN+rVV10 single point with band energies, 3 runs (13 atoms, 54 k-points): from 6 s to 7 s (both of those: bands at 64 k-points) on 16 vCPUs (AMD EPYC), summing to 19 s.", "Together these used 33 vCPU-minutes."]}}